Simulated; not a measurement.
{"formula": "Hf2Co3Si4", "space_group": "Pbcn", "property": "orbital make-up of the electronic states", "method": {"name": "r²SCAN, with Löwdin's projections of the states", "program": "our DFT code", "known_error": "In our tests on 61 crystals, our DFT code and VASP agreed within 0.05 eV on a centre and 1 point on a share nine times in ten, but another choice of orbitals often changes a share by 10 to 60% of itself, and typically moves a centre by 0.1 eV, or by 0.3 for an early metal's d and 0.7 for a metal's p."}, "notes": ["Our DFT code projects the states on free atoms' orbitals, made orthogonal by Löwdin's method, and our own script averages over energy, so counts and shares are approximate.", "A shell's centre is the mean energy of the middle 80% of its filled states, over all its element's atoms, and its marks are the means around their 10% and 90% points. Its count includes its share of the bonds, so a formally empty shell has one too.", "Energies are from the Fermi level, and states are counted down to −12 eV, or −17 for Hf 5d and Si 3p. A shell may have gaps between its marks, so its centre is a mean and needn't be a level. Weight in a distant band can pull a mark far out, and the centre too.", "Densities of states are of both spins, and are converged to about 5%, except beside narrow peaks and in dips. Those at the Fermi level are averaged over about 0.1 eV, so beside a steep edge they take in its tail.", "The rest of the states lies in shells that aren't named, such as most elements' outer s, or in no orbital, as between the atoms. Most metals' empty p shells aren't projected on, so their neighbours' counts and shares take in part of that weight.", "These states are calculated without spin–orbit coupling, which would split Hf 5d."], "structure": {"cell": {"a": 6.681, "b": 5.158, "c": 13.584}, "sites": [["Hf", "8d", 0.1015, 0.23, 0.1456], ["Co", "4c", 0, 0.7237, 0.25], ["Co", "8d", 0.2227, 0.0066, 0.4818], ["Si", "8d", 0.0178, 0.2846, 0.5685], ["Si", "8d", 0.2463, 0.0208, 0.8133]], "relaxed_in": "r²SCAN", "starting_structure": "a calculated one from the Materials Project"}, "values": {"filled_shells": {"Hf 5d": {"electrons_per_atom": 3.3, "centre_eV": -3.1, "lower_mark_eV": -7.8, "upper_mark_eV": -0.5}, "Co 3d": {"electrons_per_atom": 8.0, "centre_eV": -2.09, "lower_mark_eV": -4.2, "upper_mark_eV": -0.7}, "Si 3p": {"electrons_per_atom": 2.9, "centre_eV": -4.37, "lower_mark_eV": -8.6, "upper_mark_eV": -1.3}}, "states_at_the_fermi_level_per_eV_per_atom": 0.5, "mean_states_per_eV_per_atom_in_ranges_from_the_fermi_level": {"−1.5 to 0 eV": 0.8, "−0.3 to 0 eV": 0.52, "0 to 0.3 eV": 0.29, "0 to 1.5 eV": 0.37}, "shares_at_the_fermi_level_percent": {"Co 3d": 47, "Hf 5d": 32, "Si 3p": 15, "the rest": 7}, "states_at_the_fermi_level_per_eV_per_atom_of_its_element": {"Hf 5d": 0.72, "Co 3d": 0.7, "Si 3p": 0.16}}, "ground_state": {"method": "r²SCAN", "program": "our DFT code", "energy_above_hull_meV_per_atom": 0, "magnetic_order": "none"}, "notes_on_the_results": {"notes": ["Within 1.5 eV of the Fermi level the density of states, per eV and atom and averaged over about 0.1 eV, is highest (1.26) at −1.10 eV. It stays above half of that from −2.98 to −0.38 eV, which reaches beyond those 1.5 eV. Within 1.5 eV of the Fermi level it is lowest (0.20) at +0.25 eV.", "The remaining notes are on the crystal's structure and ground state.", "An estimate puts this formula's other structure higher. It rests on a stored DFT result in our DFT code's r²SCAN."]}, "run_times": {"this_property": ["Our DFT code, r²SCAN single point with density of states (36 atoms, 126 k-points, 650-point k-mesh for the density of states): 5.8 min on 16 vCPUs (AMD EPYC)."]}}